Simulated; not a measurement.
{"material": "amorphous Ti₀.₆La₀.₄O₁.₈ on GaN", "family": "amorphous insulators on GaN and silicon carbide", "design": {"channel": "GaN", "host": "Ti", "guest": "La", "share": 0.4, "nitrogen": 0}, "what": "one periodic stack of amorphous Ti₀.₆La₀.₄O₁.₈ and GaN(0001), with two interfaces", "formula": "Ga120La14Ti21H18N120O72", "method": "Quenched from the melt with the learned potential PET-MAD, and partly relaxed in r²SCAN with the channel's inner planes held. The barriers use this stack's line-up, HSE06 edges for the channel, and dielectric-dependent PBE0 edges for the vibrating glass. The channel is two mirrored halves, whose backs are capped with hydrogen and face each other across a gap.", "check_against_measurements": {"summary": "Barriers for holes were compared with 18 photoemission values from three groups, mostly of simple oxides on GaN. A change of insulator within one group's values was 0.63 eV off, against 1.03 eV for predicting no change, but among the metal oxides alone it was hardly better than predicting no change. Barriers for electrons failed the same check (1.6 eV off, no better than no change), and oxynitrides, the interface's own dipole and the other properties are unchecked.", "properties": {"barrier for holes": {"bar": "missed, with an error in a change of 0.63 eV, where 0.5 was allowed and predicting no change gives 1.03", "least_change_taken_as_resolved": "0.65 eV"}}, "failed": {"barrier for electrons": "an error in a change of 1.63 eV, against a bar of 0.50 and 1.60 for predicting no change"}}, "known_limit": "Against 12 measured cases on GaN and SiC, ten of this method's conduction edges were within about 0.8 eV, as often high as low. MgO's was about 3 eV too low, and that of an oxide of Al and Ti 1.5 eV too high. So a change in the barrier for electrons between insulators was no better than predicting none.", "caveats": ["By our own rule, a cell is partly crystallised if its cations' strongest Bragg peak is over half a perfect crystal's. Glassy ones have 0.15 to 0.4 of it, and some lie between.", "The hybrid's gaps of these glasses can miss those of real films by about 2 eV either way. Silica's is 9.9 eV against a measured 8.9 (Afanas'ev and Stesmans, 2000), and MgO's barriers on GaN are 2.3 eV for holes and 0.1 for electrons, against a measured 1.2 and 2.8 (Supardan and colleagues, 2019)."], "against_photoemission": "This very pair wasn't compared. In the check's TiO₂ on GaN, the insulator's conduction edge over the channel's valence edge is 0.53 eV above one group's measured value, and the barrier for holes is 0.34 eV above one group's measured value. This design may miss by another amount.", "quench_ps": 13.8, "partly_crystallised": false, "strongest_bragg_peak_of_the_cations": 0.281, "barriers_ev": {"electrons": 1.235, "holes": 0.642}, "r2scan_gap_at_one_k_point_ev": 2.348, "largest_force_left_ev_angstrom": 0.404, "structure_from_learned_potential": {"lattice_angstrom": [[9.567, 5.524, 0.0], [-9.567, 5.524, 0.0], [0.0, 0.0, 45.348]], "sites_fractional": [["Ga", 0.0017, 0.5023, 0.6185], ["Ga", 0.1654, 0.8315, 0.6176], ["Ga", 0.0062, 0.0024, 0.6172], ["Ga", 0.1679, 0.3356, 0.6197], ["Ga", 0.3354, 0.6702, 0.6179], ["Ga", 0.3356, 0.1702, 0.618], ["Ga", 0.503, 0.502, 0.6185], ["Ga", 0.6739, 0.8366, 0.6171], ["Ga", 0.4994, 0.0088, 0.6172], ["Ga", 0.6685, 0.3329, 0.6189], ["Ga", 0.8323, 0.6638, 0.6181], ["Ga", 0.8373, 0.1699, 0.6179], ["N", 0.1682, 0.6678, 0.6041], ["N", 0.3294, 0.0002, 0.6037], ["N", 0.1704, 0.1725, 0.6044], ["N", 0.3357, 0.5023, 0.6057], ["N", 0.5034, 0.8392, 0.6055], ["N", 0.5022, 0.335, 0.6044], ["N", 0.6673, 0.6667, 0.6038], ["N", 0.8403, 0.005, 0.604], ["N", 0.6705, 0.1695, 0.604], ["N", 0.8345, 0.4987, 0.6045], ["N", 0.9985, 0.8302, 0.6041], ["N", 0.0043, 0.3374, 0.6042], ["Ga", 0.1665, 0.6666, 0.5611], ["Ga", 0.3325, 1.0, 0.5609], ["Ga", 0.1673, 0.1679, 0.5614], ["Ga", 0.3334, 0.4998, 0.5618], ["Ga", 0.5005, 0.8342, 0.5616], ["Ga", 0.5005, 0.3335, 0.5614], ["Ga", 0.6667, 0.6663, 0.5611], ["Ga", 0.8346, 0.0011, 0.5611], ["Ga", 0.6676, 0.1676, 0.5611], ["Ga", 0.8335, 0.4995, 0.5615], ["Ga", 0.9996, 0.8326, 0.5611], ["Ga", 0.0009, 0.334, 0.5614], ["N", 0.0, 0.5, 0.5473], ["N", 0.1667, 0.8333, 0.5473], ["N", 0.0, 0.0, 0.5473], ["N", 0.1667, 0.3333, 0.5473], ["N", 0.3333, 0.6667, 0.5473], ["N", 0.3333, 0.1667, 0.5473], ["N", 0.5, 0.5, 0.5473], ["N", 0.6667, 0.8333, 0.5473], ["N", 0.5, 0.0, 0.5473], ["N", 0.6667, 0.3333, 0.5473], ["N", 0.8333, 0.6667, 0.5473], ["N", 0.8333, 0.1667, 0.5473], ["Ga", 0.0, 0.5, 0.5042], ["Ga", 0.1667, 0.8333, 0.5042], ["Ga", 0.0, 0.0, 0.5042], ["Ga", 0.1667, 0.3333, 0.5042], ["Ga", 0.3333, 0.6667, 0.5042], ["Ga", 0.3333, 0.1667, 0.5042], ["Ga", 0.5, 0.5, 0.5042], ["Ga", 0.6667, 0.8333, 0.5042], ["Ga", 0.5, 0.0, 0.5042], ["Ga", 0.6667, 0.3333, 0.5042], ["Ga", 0.8333, 0.6667, 0.5042], ["Ga", 0.8333, 0.1667, 0.5042], ["N", 0.1667, 0.6667, 0.4901], ["N", 0.3333, 1.0, 0.4901], ["N", 0.1667, 0.1667, 0.4901], ["N", 0.3333, 0.5, 0.4901], ["N", 0.5, 0.8333, 0.4901], ["N", 0.5, 0.3333, 0.4901], ["N", 0.6667, 0.6667, 0.4901], ["N", 0.8333, 1.0, 0.4901], ["N", 0.6667, 0.1667, 0.4901], ["N", 0.8333, 0.5, 0.4901], ["N", 0.0, 0.8333, 0.4901], ["N", 1.0, 0.3333, 0.4901], ["Ga", 0.1667, 0.6667, 0.4469], ["Ga", 0.3333, 1.0, 0.4469], ["Ga", 0.1667, 0.1667, 0.4469], ["Ga", 0.3333, 0.5, 0.4469], ["Ga", 0.5, 0.8333, 0.4469], ["Ga", 0.5, 0.3333, 0.4469], ["Ga", 0.6667, 0.6667, 0.4469], ["Ga", 0.8333, 1.0, 0.4469], ["Ga", 0.6667, 0.1667, 0.4469], ["Ga", 0.8333, 0.5, 0.4469], ["Ga", 0.0, 0.8333, 0.4469], ["Ga", 1.0, 0.3333, 0.4469], ["N", 0.0, 0.5, 0.4328], ["N", 0.1667, 0.8333, 0.4328], ["N", 0.0, 0.0, 0.4328], ["N", 0.1667, 0.3333, 0.4328], ["N", 0.3333, 0.6667, 0.4328], ["N", 0.3333, 0.1667, 0.4328], ["N", 0.5, 0.5, 0.4328], ["N", 0.6667, 0.8333, 0.4328], ["N", 0.5, 0.0, 0.4328], ["N", 0.6667, 0.3333, 0.4328], ["N", 0.8333, 0.6667, 0.4328], ["N", 0.8333, 0.1667, 0.4328], ["Ga", 0.0, 0.5, 0.3896], ["Ga", 0.1667, 0.8333, 0.3896], ["Ga", 0.0, 0.0, 0.3896], ["Ga", 0.1667, 0.3333, 0.3896], ["Ga", 0.3333, 0.6667, 0.3896], ["Ga", 0.3333, 0.1667, 0.3896], ["Ga", 0.5, 0.5, 0.3896], ["Ga", 0.6667, 0.8333, 0.3896], ["Ga", 0.5, 0.0, 0.3896], ["Ga", 0.6667, 0.3333, 0.3896], ["Ga", 0.8333, 0.6667, 0.3896], ["Ga", 0.8333, 0.1667, 0.3896], ["N", 0.1667, 0.6667, 0.3755], ["N", 0.3333, 1.0, 0.3755], ["N", 0.1667, 0.1667, 0.3755], ["N", 0.3333, 0.5, 0.3755], ["N", 0.5, 0.8333, 0.3755], ["N", 0.5, 0.3333, 0.3755], ["N", 0.6667, 0.6667, 0.3755], ["N", 0.8333, 1.0, 0.3755], ["N", 0.6667, 0.1667, 0.3755], ["N", 0.8333, 0.5, 0.3755], ["N", 0.0, 0.8333, 0.3755], ["N", 1.0, 0.3333, 0.3755], ["H", 0.3333, 1.0, 0.353], ["H", 0.1667, 0.1667, 0.353], ["H", 0.3333, 0.5, 0.353], ["H", 0.5, 0.8333, 0.353], ["H", 0.6667, 0.6667, 0.353], ["H", 0.6667, 0.1667, 0.353], ["H", 0.8333, 0.5, 0.353], ["H", 0.0, 0.8333, 0.353], ["H", 1.0, 0.3333, 0.353], ["Ga", 0.9977, 0.4959, 0.9997], ["Ga", 0.1621, 0.828, 0.0013], ["Ga", 0.9977, 0.9945, 0.9993], ["Ga", 0.1669, 0.3303, 0.9996], ["Ga", 0.3325, 0.6681, 0.0012], ["Ga", 0.3352, 0.1627, 0.997], ["Ga", 0.4977, 0.4972, 0.0013], ["Ga", 0.6674, 0.8271, 0.0017], ["Ga", 0.5076, 0.9984, 0.0018], ["Ga", 0.6647, 0.3294, 0.0011], ["Ga", 0.8315, 0.6637, 0.0029], ["Ga", 0.8353, 0.1626, 0.9999], ["N", 0.1638, 0.6625, 0.0146], ["N", 0.3347, 0.9957, 0.0125], ["N", 0.1691, 0.1642, 0.0129], ["N", 0.3318, 0.4989, 0.0141], ["N", 0.5009, 0.8289, 0.0153], ["N", 0.4958, 0.3299, 0.014], ["N", 0.6643, 0.6606, 0.0152], ["N", 0.8331, 0.9958, 0.0149], ["N", 0.6707, 0.1662, 0.0149], ["N", 0.8316, 0.496, 0.0146], ["N", 0.9985, 0.8297, 0.0153], ["N", 0.0006, 0.3311, 0.0131], ["Ga", 0.1662, 0.6659, 0.0575], ["Ga", 0.3336, 0.0002, 0.0567], ["Ga", 0.1675, 0.1664, 0.0564], ["Ga", 0.3329, 0.4997, 0.0573], ["Ga", 0.5002, 0.8326, 0.0579], ["Ga", 0.4988, 0.3324, 0.0571], ["Ga", 0.6662, 0.666, 0.0581], ["Ga", 0.8338, 0.9998, 0.0574], ["Ga", 0.6679, 0.1668, 0.0576], ["Ga", 0.8333, 0.4992, 0.0576], ["Ga", 0.0001, 0.8337, 0.0579], ["Ga", 0.0002, 0.333, 0.0569], ["N", 0.0, 0.5, 0.0714], ["N", 0.1667, 0.8333, 0.0714], ["N", 0.0, 0.0, 0.0714], ["N", 0.1667, 0.3333, 0.0714], ["N", 0.3333, 0.6667, 0.0714], ["N", 0.3333, 0.1667, 0.0714], ["N", 0.5, 0.5, 0.0714], ["N", 0.6667, 0.8333, 0.0714], ["N", 0.5, 0.0, 0.0714], ["N", 0.6667, 0.3333, 0.0714], ["N", 0.8333, 0.6667, 0.0714], ["N", 0.8333, 0.1667, 0.0714], ["Ga", 0.0, 0.5, 0.1145], ["Ga", 0.1667, 0.8333, 0.1145], ["Ga", 0.0, 0.0, 0.1145], ["Ga", 0.1667, 0.3333, 0.1145], ["Ga", 0.3333, 0.6667, 0.1145], ["Ga", 0.3333, 0.1667, 0.1145], ["Ga", 0.5, 0.5, 0.1145], ["Ga", 0.6667, 0.8333, 0.1145], ["Ga", 0.5, 0.0, 0.1145], ["Ga", 0.6667, 0.3333, 0.1145], ["Ga", 0.8333, 0.6667, 0.1145], ["Ga", 0.8333, 0.1667, 0.1145], ["N", 0.1667, 0.6667, 0.1287], ["N", 0.3333, 1.0, 0.1287], ["N", 0.1667, 0.1667, 0.1287], ["N", 0.3333, 0.5, 0.1287], ["N", 0.5, 0.8333, 0.1287], ["N", 0.5, 0.3333, 0.1287], ["N", 0.6667, 0.6667, 0.1287], ["N", 0.8333, 1.0, 0.1287], ["N", 0.6667, 0.1667, 0.1287], ["N", 0.8333, 0.5, 0.1287], ["N", 0.0, 0.8333, 0.1287], ["N", 1.0, 0.3333, 0.1287], ["Ga", 0.1667, 0.6667, 0.1718], ["Ga", 0.3333, 1.0, 0.1718], ["Ga", 0.1667, 0.1667, 0.1718], ["Ga", 0.3333, 0.5, 0.1718], ["Ga", 0.5, 0.8333, 0.1718], ["Ga", 0.5, 0.3333, 0.1718], ["Ga", 0.6667, 0.6667, 0.1718], ["Ga", 0.8333, 1.0, 0.1718], ["Ga", 0.6667, 0.1667, 0.1718], ["Ga", 0.8333, 0.5, 0.1718], ["Ga", 0.0, 0.8333, 0.1718], ["Ga", 1.0, 0.3333, 0.1718], ["N", 0.0, 0.5, 0.1859], ["N", 0.1667, 0.8333, 0.1859], ["N", 0.0, 0.0, 0.1859], ["N", 0.1667, 0.3333, 0.1859], ["N", 0.3333, 0.6667, 0.1859], ["N", 0.3333, 0.1667, 0.1859], ["N", 0.5, 0.5, 0.1859], ["N", 0.6667, 0.8333, 0.1859], ["N", 0.5, 0.0, 0.1859], ["N", 0.6667, 0.3333, 0.1859], ["N", 0.8333, 0.6667, 0.1859], ["N", 0.8333, 0.1667, 0.1859], ["Ga", 0.0, 0.5, 0.2291], ["Ga", 0.1667, 0.8333, 0.2291], ["Ga", 0.0, 0.0, 0.2291], ["Ga", 0.1667, 0.3333, 0.2291], ["Ga", 0.3333, 0.6667, 0.2291], ["Ga", 0.3333, 0.1667, 0.2291], ["Ga", 0.5, 0.5, 0.2291], ["Ga", 0.6667, 0.8333, 0.2291], ["Ga", 0.5, 0.0, 0.2291], ["Ga", 0.6667, 0.3333, 0.2291], ["Ga", 0.8333, 0.6667, 0.2291], ["Ga", 0.8333, 0.1667, 0.2291], ["N", 0.1667, 0.6667, 0.2432], ["N", 0.3333, 1.0, 0.2432], ["N", 0.1667, 0.1667, 0.2432], ["N", 0.3333, 0.5, 0.2432], ["N", 0.5, 0.8333, 0.2432], ["N", 0.5, 0.3333, 0.2432], ["N", 0.6667, 0.6667, 0.2432], ["N", 0.8333, 1.0, 0.2432], ["N", 0.6667, 0.1667, 0.2432], ["N", 0.8333, 0.5, 0.2432], ["N", 0.0, 0.8333, 0.2432], ["N", 1.0, 0.3333, 0.2432], ["H", 0.3333, 1.0, 0.2657], ["H", 0.1667, 0.1667, 0.2657], ["H", 0.3333, 0.5, 0.2657], ["H", 0.5, 0.8333, 0.2657], ["H", 0.6667, 0.6667, 0.2657], ["H", 0.6667, 0.1667, 0.2657], ["H", 0.8333, 0.5, 0.2657], ["H", 0.0, 0.8333, 0.2657], ["H", 1.0, 0.3333, 0.2657], ["O", 0.3489, 0.1531, 0.9557], ["O", 0.9653, 0.6688, 0.9039], ["La", 0.8561, 0.4553, 0.8644], ["O", 0.1675, 0.826, 0.66], ["O", 0.4131, 0.9004, 0.8831], ["O", 0.0623, 0.8275, 0.8489], ["Ti", 0.0069, 0.4503, 0.7406], ["O", 0.8289, 0.2845, 0.8241], ["Ti", 0.0188, 0.849, 0.8847], ["O", 0.1181, 0.3252, 0.8128], ["O", 0.4981, 0.0457, 0.657], ["O", 0.8338, 0.1352, 0.9596], ["O", 0.4639, 0.3956, 0.8007], ["Ti", 0.195, 0.9946, 0.6766], ["O", 0.6964, 0.0445, 0.7896], ["O", 0.1343, 0.2692, 0.88], ["O", 0.8584, 0.1988, 0.6581], ["O", 0.9796, 0.5102, 0.9591], ["O", 0.8283, 0.6645, 0.9607], ["O", 0.5383, 0.9824, 0.9618], ["O", 0.393, 0.7374, 0.8285], ["O", 0.4568, 0.9799, 0.8054], ["O", 0.3275, 0.6686, 0.96], ["Ti", 0.5129, 0.1805, 0.6867], ["La", 0.3448, 0.5577, 0.7952], ["O", 0.1377, 0.5304, 0.7732], ["O", 0.9033, 0.3145, 0.7691], ["O", 0.952, 0.9688, 0.8881], ["O", 0.2921, 0.1837, 0.8486], ["O", 0.4721, 0.6886, 0.7114], ["Ti", 0.6676, 0.6266, 0.9356], ["O", 0.552, 0.3489, 0.7078], ["O", 0.7606, 0.6069, 0.8026], ["La", 0.1306, 0.1366, 0.9271], ["O", 0.0375, 0.5318, 0.8317], ["O", 0.674, 0.8164, 0.9605], ["O", 0.0074, 0.9882, 0.9602], ["Ti", 0.202, 0.6821, 0.6835], ["O", 0.0791, 0.9574, 0.7099], ["La", 0.2226, 0.1872, 0.8017], ["Ti", 0.656, 0.4971, 0.6793], ["O", 0.1523, 0.5234, 0.7073], ["O", 0.0452, 0.992, 0.6565], ["O", 0.4944, 0.789, 0.7709], ["Ti", 0.8006, 0.7936, 0.8029], ["O", 0.6567, 0.4512, 0.8525], ["Ti", 0.6474, 0.1679, 0.8091], ["Ti", 0.315, 0.3322, 0.8725], ["Ti", 0.5867, 0.5171, 0.8271], ["O", 0.2795, 0.0537, 0.769], ["Ti", 0.5516, 0.8796, 0.8116], ["O", 0.653, 0.3362, 0.6598], ["O", 0.335, 0.6867, 0.6591], ["O", 0.1585, 0.3423, 0.6615], ["La", 0.5531, 0.8973, 0.6837], ["O", 0.1375, 0.8016, 0.96], ["O", 0.6313, 0.309, 0.962], ["O", 0.7995, 0.2275, 0.8817], ["O", 0.9554, 0.2814, 0.7152], ["La", 0.5089, 0.7366, 0.8758], ["O", 0.7, 0.8495, 0.6568], ["O", 0.676, 0.7157, 0.9039], ["O", 0.9242, 0.965, 0.818], ["O", 0.3369, 0.0763, 0.7091], ["O", 0.3049, 0.8122, 0.7092], ["Ti", 0.0017, 0.343, 0.6769], ["O", 0.189, 0.351, 0.9583], ["La", 0.8607, 0.092, 0.7525], ["O", 0.6952, 0.6172, 0.7117], ["O", 0.7163, 0.9116, 0.7191], ["La", 0.3476, 0.9299, 0.9308], ["La", 0.8503, 0.835, 0.6903], ["O", 0.0565, 0.0797, 0.7616], ["Ti", 0.5861, 0.7342, 0.7431], ["O", 0.3329, 0.161, 0.659], ["La", 0.9156, 0.1108, 0.8554], ["Ti", 0.6185, 0.094, 0.8803], ["Ti", 0.008, 0.4037, 0.8046], ["La", 0.6641, 0.4596, 0.7555], ["O", 0.5337, 0.1552, 0.9093], ["O", 0.5013, 0.5554, 0.7557], ["O", 0.4954, 0.5224, 0.959], ["Ti", 0.3301, 0.5201, 0.9438], ["O", 0.65, 0.4707, 0.9187], ["O", 0.0214, 0.5099, 0.6596], ["O", 0.1922, 0.9614, 0.8995], ["O", 0.5106, 0.4988, 0.6601], ["O", 0.5883, 0.1093, 0.7121], ["La", 0.3104, 0.9617, 0.8477], ["Ti", 0.5217, 0.2885, 0.9315], ["O", 0.4251, 0.5005, 0.8499], ["O", 0.6278, 0.7285, 0.8214], ["Ti", 0.9785, 0.6563, 0.944], ["O", 0.3448, 0.5491, 0.906], ["O", 0.7686, 0.8161, 0.7655], ["Ti", 0.6908, 0.979, 0.945], ["O", 0.2745, 0.279, 0.7351], ["O", 0.5624, 0.1564, 0.8477], ["O", 0.6019, 0.2385, 0.7792], ["O", 0.6491, 0.9698, 0.8469], ["La", 0.3448, 0.4541, 0.7013], ["O", 0.3712, 0.2998, 0.9074], ["Ti", 0.1975, 0.0939, 0.7376], ["O", 0.8108, 0.6389, 0.6586], ["O", 0.8962, 0.5178, 0.7355], ["O", 0.6568, 0.9685, 0.9062], ["La", 0.4313, 0.9869, 0.751]]}, "structure_after_r2scan": {"lattice_angstrom": [[9.567, 5.524, 0.0], [-9.567, 5.524, 0.0], [0.0, 0.0, 45.348]], "sites_fractional": [["Ga", 0.0017, 0.5035, 0.6183], ["Ga", 0.1656, 0.8323, 0.6176], ["Ga", 0.006, 0.003, 0.6183], ["Ga", 0.1666, 0.3363, 0.62], ["Ga", 0.3357, 0.6714, 0.6184], ["Ga", 0.3355, 0.1701, 0.6184], ["Ga", 0.5015, 0.5017, 0.6185], ["Ga", 0.6741, 0.8379, 0.6184], ["Ga", 0.4995, 0.0083, 0.6181], ["Ga", 0.6673, 0.333, 0.6193], ["Ga", 0.8313, 0.664, 0.6187], ["Ga", 0.8369, 0.1712, 0.6184], ["N", 0.1688, 0.6689, 0.6041], ["N", 0.3302, 0.0007, 0.6039], ["N", 0.17, 0.1727, 0.6049], ["N", 0.3348, 0.503, 0.6057], ["N", 0.5041, 0.8397, 0.6056], ["N", 0.5017, 0.3352, 0.6044], ["N", 0.6669, 0.6679, 0.6042], ["N", 0.8406, 0.0059, 0.6046], ["N", 0.6695, 0.1698, 0.6042], ["N", 0.8336, 0.4992, 0.6047], ["N", 0.998, 0.8311, 0.6045], ["N", 0.0038, 0.3383, 0.6041], ["Ga", 0.1668, 0.6668, 0.5612], ["Ga", 0.3329, 0.0001, 0.5612], ["Ga", 0.1672, 0.168, 0.5618], ["Ga", 0.3332, 0.4999, 0.562], ["Ga", 0.5008, 0.8345, 0.562], ["Ga", 0.5004, 0.3335, 0.5616], ["Ga", 0.6667, 0.6667, 0.5615], ["Ga", 0.8347, 0.0012, 0.5616], ["Ga", 0.6674, 0.1675, 0.5615], ["Ga", 0.8332, 0.4996, 0.5617], ["Ga", 0.9994, 0.8327, 0.5615], ["Ga", 0.0008, 0.334, 0.5615], ["N", 0.0, 0.5, 0.5473], ["N", 0.1667, 0.8333, 0.5473], ["N", 0.0, 0.0, 0.5473], ["N", 0.1667, 0.3333, 0.5473], ["N", 0.3333, 0.6667, 0.5473], ["N", 0.3333, 0.1667, 0.5473], ["N", 0.5, 0.5, 0.5473], ["N", 0.6667, 0.8333, 0.5473], ["N", 0.5, 0.0, 0.5473], ["N", 0.6667, 0.3333, 0.5473], ["N", 0.8333, 0.6667, 0.5473], ["N", 0.8333, 0.1667, 0.5473], ["Ga", 0.0, 0.5, 0.5042], ["Ga", 0.1667, 0.8333, 0.5042], ["Ga", 0.0, 0.0, 0.5042], ["Ga", 0.1667, 0.3333, 0.5042], ["Ga", 0.3333, 0.6667, 0.5042], ["Ga", 0.3333, 0.1667, 0.5042], ["Ga", 0.5, 0.5, 0.5042], ["Ga", 0.6667, 0.8333, 0.5042], ["Ga", 0.5, 0.0, 0.5042], ["Ga", 0.6667, 0.3333, 0.5042], ["Ga", 0.8333, 0.6667, 0.5042], ["Ga", 0.8333, 0.1667, 0.5042], ["N", 0.1667, 0.6667, 0.4901], ["N", 0.3333, 1.0, 0.4901], ["N", 0.1667, 0.1667, 0.4901], ["N", 0.3333, 0.5, 0.4901], ["N", 0.5, 0.8333, 0.4901], ["N", 0.5, 0.3333, 0.4901], ["N", 0.6667, 0.6667, 0.4901], ["N", 0.8333, 1.0, 0.4901], ["N", 0.6667, 0.1667, 0.4901], ["N", 0.8333, 0.5, 0.4901], ["N", 0.0, 0.8333, 0.4901], ["N", 1.0, 0.3333, 0.4901], ["Ga", 0.1667, 0.6667, 0.4469], ["Ga", 0.3333, 1.0, 0.4469], ["Ga", 0.1667, 0.1667, 0.4469], ["Ga", 0.3333, 0.5, 0.4469], ["Ga", 0.5, 0.8333, 0.4469], ["Ga", 0.5, 0.3333, 0.4469], ["Ga", 0.6667, 0.6667, 0.4469], ["Ga", 0.8333, 1.0, 0.4469], ["Ga", 0.6667, 0.1667, 0.4469], ["Ga", 0.8333, 0.5, 0.4469], ["Ga", 0.0, 0.8333, 0.4469], ["Ga", 1.0, 0.3333, 0.4469], ["N", 0.0, 0.5, 0.4328], ["N", 0.1667, 0.8333, 0.4328], ["N", 0.0, 0.0, 0.4328], ["N", 0.1667, 0.3333, 0.4328], ["N", 0.3333, 0.6667, 0.4328], ["N", 0.3333, 0.1667, 0.4328], ["N", 0.5, 0.5, 0.4328], ["N", 0.6667, 0.8333, 0.4328], ["N", 0.5, 0.0, 0.4328], ["N", 0.6667, 0.3333, 0.4328], ["N", 0.8333, 0.6667, 0.4328], ["N", 0.8333, 0.1667, 0.4328], ["Ga", 0.0, 0.5, 0.3896], ["Ga", 0.1667, 0.8333, 0.3896], ["Ga", 0.0, 0.0, 0.3896], ["Ga", 0.1667, 0.3333, 0.3896], ["Ga", 0.3333, 0.6667, 0.3896], ["Ga", 0.3333, 0.1667, 0.3896], ["Ga", 0.5, 0.5, 0.3896], ["Ga", 0.6667, 0.8333, 0.3896], ["Ga", 0.5, 0.0, 0.3896], ["Ga", 0.6667, 0.3333, 0.3896], ["Ga", 0.8333, 0.6667, 0.3896], ["Ga", 0.8333, 0.1667, 0.3896], ["N", 0.1667, 0.6667, 0.3755], ["N", 0.3333, 1.0, 0.3755], ["N", 0.1667, 0.1667, 0.3755], ["N", 0.3333, 0.5, 0.3755], ["N", 0.5, 0.8333, 0.3755], ["N", 0.5, 0.3333, 0.3755], ["N", 0.6667, 0.6667, 0.3755], ["N", 0.8333, 1.0, 0.3755], ["N", 0.6667, 0.1667, 0.3755], ["N", 0.8333, 0.5, 0.3755], ["N", 0.0, 0.8333, 0.3755], ["N", 1.0, 0.3333, 0.3755], ["H", 0.3333, 1.0, 0.353], ["H", 0.1667, 0.1667, 0.353], ["H", 0.3333, 0.5, 0.353], ["H", 0.5, 0.8333, 0.353], ["H", 0.6667, 0.6667, 0.353], ["H", 0.6667, 0.1667, 0.353], ["H", 0.8333, 0.5, 0.353], ["H", 0.0, 0.8333, 0.353], ["H", 1.0, 0.3333, 0.353], ["Ga", 0.9959, 0.4975, 0.9986], ["Ga", 0.1595, 0.8272, 0.0007], ["Ga", 0.9971, 0.9961, 0.9991], ["Ga", 0.1652, 0.3309, 0.9994], ["Ga", 0.3315, 0.6679, 0.0015], ["Ga", 0.333, 0.1643, 0.9969], ["Ga", 0.497, 0.4979, 0.0008], ["Ga", 0.6666, 0.8283, 0.0011], ["Ga", 0.5054, 0.9981, 0.0013], ["Ga", 0.6628, 0.3298, 0.0007], ["Ga", 0.8313, 0.6651, 0.0019], ["Ga", 0.8332, 0.1626, 0.9994], ["N", 0.1619, 0.6625, 0.0144], ["N", 0.3326, 0.9958, 0.0121], ["N", 0.1678, 0.1655, 0.0131], ["N", 0.3313, 0.4988, 0.0142], ["N", 0.5006, 0.8299, 0.0152], ["N", 0.4945, 0.3307, 0.0141], ["N", 0.6641, 0.6618, 0.0147], ["N", 0.8319, 0.9966, 0.0148], ["N", 0.6687, 0.1662, 0.0146], ["N", 0.8305, 0.4971, 0.0142], ["N", 0.9974, 0.8304, 0.015], ["N", 0.9986, 0.3323, 0.0127], ["Ga", 0.1655, 0.6658, 0.0572], ["Ga", 0.3332, 1.0, 0.0564], ["Ga", 0.1673, 0.1666, 0.0563], ["Ga", 0.3328, 0.4996, 0.0572], ["Ga", 0.5003, 0.8329, 0.0577], ["Ga", 0.4986, 0.3326, 0.057], ["Ga", 0.6663, 0.6661, 0.0577], ["Ga", 0.8336, 0.9999, 0.0572], ["Ga", 0.6676, 0.1668, 0.0573], ["Ga", 0.8332, 0.4995, 0.0571], ["Ga", 0.9998, 0.8336, 0.0575], ["Ga", 0.9998, 0.3333, 0.0565], ["N", 0.0, 0.5, 0.0714], ["N", 0.1667, 0.8333, 0.0714], ["N", 0.0, 0.0, 0.0714], ["N", 0.1667, 0.3333, 0.0714], ["N", 0.3333, 0.6667, 0.0714], ["N", 0.3333, 0.1667, 0.0714], ["N", 0.5, 0.5, 0.0714], ["N", 0.6667, 0.8333, 0.0714], ["N", 0.5, 0.0, 0.0714], ["N", 0.6667, 0.3333, 0.0714], ["N", 0.8333, 0.6667, 0.0714], ["N", 0.8333, 0.1667, 0.0714], ["Ga", 0.0, 0.5, 0.1145], ["Ga", 0.1667, 0.8333, 0.1145], ["Ga", 0.0, 0.0, 0.1145], ["Ga", 0.1667, 0.3333, 0.1145], ["Ga", 0.3333, 0.6667, 0.1145], ["Ga", 0.3333, 0.1667, 0.1145], ["Ga", 0.5, 0.5, 0.1145], ["Ga", 0.6667, 0.8333, 0.1145], ["Ga", 0.5, 0.0, 0.1145], ["Ga", 0.6667, 0.3333, 0.1145], ["Ga", 0.8333, 0.6667, 0.1145], ["Ga", 0.8333, 0.1667, 0.1145], ["N", 0.1667, 0.6667, 0.1287], ["N", 0.3333, 1.0, 0.1287], ["N", 0.1667, 0.1667, 0.1287], ["N", 0.3333, 0.5, 0.1287], ["N", 0.5, 0.8333, 0.1287], ["N", 0.5, 0.3333, 0.1287], ["N", 0.6667, 0.6667, 0.1287], ["N", 0.8333, 1.0, 0.1287], ["N", 0.6667, 0.1667, 0.1287], ["N", 0.8333, 0.5, 0.1287], ["N", 0.0, 0.8333, 0.1287], ["N", 1.0, 0.3333, 0.1287], ["Ga", 0.1667, 0.6667, 0.1718], ["Ga", 0.3333, 1.0, 0.1718], ["Ga", 0.1667, 0.1667, 0.1718], ["Ga", 0.3333, 0.5, 0.1718], ["Ga", 0.5, 0.8333, 0.1718], ["Ga", 0.5, 0.3333, 0.1718], ["Ga", 0.6667, 0.6667, 0.1718], ["Ga", 0.8333, 1.0, 0.1718], ["Ga", 0.6667, 0.1667, 0.1718], ["Ga", 0.8333, 0.5, 0.1718], ["Ga", 0.0, 0.8333, 0.1718], ["Ga", 1.0, 0.3333, 0.1718], ["N", 0.0, 0.5, 0.1859], ["N", 0.1667, 0.8333, 0.1859], ["N", 0.0, 0.0, 0.1859], ["N", 0.1667, 0.3333, 0.1859], ["N", 0.3333, 0.6667, 0.1859], ["N", 0.3333, 0.1667, 0.1859], ["N", 0.5, 0.5, 0.1859], ["N", 0.6667, 0.8333, 0.1859], ["N", 0.5, 0.0, 0.1859], ["N", 0.6667, 0.3333, 0.1859], ["N", 0.8333, 0.6667, 0.1859], ["N", 0.8333, 0.1667, 0.1859], ["Ga", 0.0, 0.5, 0.2291], ["Ga", 0.1667, 0.8333, 0.2291], ["Ga", 0.0, 0.0, 0.2291], ["Ga", 0.1667, 0.3333, 0.2291], ["Ga", 0.3333, 0.6667, 0.2291], ["Ga", 0.3333, 0.1667, 0.2291], ["Ga", 0.5, 0.5, 0.2291], ["Ga", 0.6667, 0.8333, 0.2291], ["Ga", 0.5, 0.0, 0.2291], ["Ga", 0.6667, 0.3333, 0.2291], ["Ga", 0.8333, 0.6667, 0.2291], ["Ga", 0.8333, 0.1667, 0.2291], ["N", 0.1667, 0.6667, 0.2432], ["N", 0.3333, 1.0, 0.2432], ["N", 0.1667, 0.1667, 0.2432], ["N", 0.3333, 0.5, 0.2432], ["N", 0.5, 0.8333, 0.2432], ["N", 0.5, 0.3333, 0.2432], ["N", 0.6667, 0.6667, 0.2432], ["N", 0.8333, 1.0, 0.2432], ["N", 0.6667, 0.1667, 0.2432], ["N", 0.8333, 0.5, 0.2432], ["N", 0.0, 0.8333, 0.2432], ["N", 1.0, 0.3333, 0.2432], ["H", 0.3333, 1.0, 0.2657], ["H", 0.1667, 0.1667, 0.2657], ["H", 0.3333, 0.5, 0.2657], ["H", 0.5, 0.8333, 0.2657], ["H", 0.6667, 0.6667, 0.2657], ["H", 0.6667, 0.1667, 0.2657], ["H", 0.8333, 0.5, 0.2657], ["H", 0.0, 0.8333, 0.2657], ["H", 1.0, 0.3333, 0.2657], ["O", 0.3426, 0.1566, 0.9558], ["O", 0.9629, 0.6784, 0.9008], ["La", 0.8458, 0.4622, 0.8626], ["O", 0.1677, 0.8275, 0.6595], ["O", 0.4069, 0.9033, 0.8853], ["O", 0.0714, 0.8789, 0.843], ["Ti", 0.0086, 0.4602, 0.7413], ["O", 0.818, 0.2744, 0.824], ["Ti", 0.0148, 0.8607, 0.8812], ["O", 0.0843, 0.2862, 0.8126], ["O", 0.4984, 0.0422, 0.6579], ["O", 0.8257, 0.1336, 0.9592], ["O", 0.522, 0.4374, 0.8003], ["Ti", 0.1932, 0.9928, 0.6773], ["O", 0.6838, 0.0368, 0.7878], ["O", 0.1295, 0.2539, 0.8767], ["O", 0.8569, 0.2052, 0.6582], ["O", 0.9748, 0.5136, 0.958], ["O", 0.8283, 0.6697, 0.9599], ["O", 0.5299, 0.9804, 0.9612], ["O", 0.3811, 0.7313, 0.8283], ["O", 0.446, 0.9695, 0.8035], ["O", 0.3243, 0.6652, 0.9609], ["Ti", 0.5083, 0.1783, 0.6873], ["La", 0.3491, 0.5334, 0.7963], ["O", 0.1401, 0.5125, 0.7737], ["O", 0.8899, 0.3262, 0.7691], ["O", 0.94, 0.9675, 0.888], ["O", 0.2984, 0.1786, 0.8449], ["O", 0.4693, 0.6882, 0.7116], ["Ti", 0.6629, 0.6312, 0.9352], ["O", 0.5526, 0.3481, 0.7086], ["O", 0.7913, 0.6321, 0.8261], ["La", 0.123, 0.1407, 0.9261], ["O", 0.0311, 0.5225, 0.8312], ["O", 0.6688, 0.8161, 0.9599], ["O", 0.005, 0.9928, 0.9601], ["Ti", 0.2015, 0.6854, 0.6835], ["O", 0.0773, 0.9363, 0.7106], ["La", 0.1247, 0.0879, 0.8085], ["Ti", 0.6496, 0.4942, 0.6793], ["O", 0.1502, 0.5257, 0.707], ["O", 0.0436, 0.9932, 0.6578], ["O", 0.4978, 0.7671, 0.7722], ["Ti", 0.7826, 0.7727, 0.8069], ["O", 0.6207, 0.4088, 0.8582], ["Ti", 0.636, 0.1569, 0.8086], ["Ti", 0.311, 0.3147, 0.8695], ["Ti", 0.5891, 0.5149, 0.8348], ["O", 0.2599, 0.0564, 0.7706], ["Ti", 0.5416, 0.8651, 0.8107], ["O", 0.6484, 0.3346, 0.66], ["O", 0.3358, 0.6906, 0.6593], ["O", 0.1535, 0.3448, 0.6612], ["La", 0.5521, 0.8961, 0.6862], ["O", 0.1291, 0.8002, 0.9594], ["O", 0.6257, 0.3118, 0.9619], ["O", 0.7879, 0.2337, 0.8823], ["O", 0.9412, 0.2924, 0.7153], ["La", 0.4913, 0.7358, 0.8759], ["O", 0.7015, 0.854, 0.658], ["O", 0.6592, 0.7113, 0.903], ["O", 0.8849, 0.9569, 0.8172], ["O", 0.3341, 0.0824, 0.71], ["O", 0.304, 0.8156, 0.7091], ["Ti", 0.9994, 0.3499, 0.677], ["O", 0.1836, 0.3491, 0.9583], ["La", 0.8504, 0.107, 0.7512], ["O", 0.6812, 0.6142, 0.7115], ["O", 0.7171, 0.8982, 0.7237], ["La", 0.3374, 0.9418, 0.9311], ["La", 0.8486, 0.8307, 0.6919], ["O", 0.0183, 0.0455, 0.7602], ["Ti", 0.5802, 0.7116, 0.743], ["O", 0.3341, 0.1582, 0.6592], ["La", 0.8907, 0.1165, 0.8567], ["Ti", 0.6064, 0.0981, 0.8818], ["Ti", 0.0012, 0.3925, 0.8045], ["La", 0.6606, 0.4616, 0.7563], ["O", 0.5266, 0.1616, 0.9101], ["O", 0.4654, 0.5221, 0.7512], ["O", 0.4919, 0.5188, 0.9586], ["Ti", 0.3256, 0.519, 0.9437], ["O", 0.6512, 0.4771, 0.9188], ["O", 0.0204, 0.5151, 0.6592], ["O", 0.1813, 0.965, 0.8985], ["O", 0.5048, 0.4939, 0.6598], ["O", 0.5838, 0.1067, 0.7131], ["La", 0.3127, 0.9535, 0.8459], ["Ti", 0.5166, 0.2981, 0.9314], ["O", 0.4123, 0.4913, 0.8499], ["O", 0.6108, 0.7206, 0.8227], ["Ti", 0.9731, 0.6579, 0.9417], ["O", 0.3294, 0.5539, 0.9065], ["O", 0.7396, 0.721, 0.7685], ["Ti", 0.683, 0.9785, 0.9442], ["O", 0.2177, 0.2557, 0.7286], ["O", 0.5499, 0.143, 0.8472], ["O", 0.591, 0.2288, 0.7785], ["O", 0.6359, 0.9632, 0.8457], ["La", 0.3396, 0.4523, 0.7017], ["O", 0.3655, 0.3007, 0.9068], ["Ti", 0.173, 0.0839, 0.7383], ["O", 0.8063, 0.6375, 0.6591], ["O", 0.9097, 0.5415, 0.7371], ["O", 0.6579, 0.9754, 0.9051], ["La", 0.4202, 0.9972, 0.7519]]}, "definitions": "The barrier for holes is the channel's valence edge less the insulator's, and that for electrons is the insulator's conduction edge less the channel's. By our own rule, the glass's valence edge passes over one filled level for every 20 anions, which in oxides usually puts it 0.2 to 0.7 eV under the highest, and with nitrogen can put it further. Its conduction edge passes over up to as many empty levels that are spread over fewer than ten atoms.", "run_times": ["r²SCAN and HSE06 on the channel's crystal (4 atoms): 11 s on 16 vCPUs (Intel Xeon).", "melt, quench and vibrations of the glass with PET-MAD, 6 runs (98 atoms): 758 to 932 s each on 4 vCPUs (Intel Xeon).", "r²SCAN relaxation of the glass in the DFT code, 6 runs (98 atoms): 260 to 879 s each on 16 vCPUs (AMD EPYC, Intel Xeon).", "levels of the glass in the DFT code, once with HSE06 and twice with dielectric-dependent PBE0, 6 runs (98 atoms): 252 to 942 s each on 16 vCPUs (AMD EPYC, Intel Xeon).", "melt and quench of the insulator on the channel with PET-MAD, 10 runs (275 atoms): 605 to 1,850 s each on 16 vCPUs (AMD EPYC, Intel Xeon).", "r²SCAN relaxation of the stack in the DFT code, 10 runs (365 atoms): 373 to 986 s each on 16 vCPUs (AMD EPYC, Intel Xeon)."]}